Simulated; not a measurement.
{"formula": "HoCuAs2", "space_group": "P4/nmm", "property": "orbital make-up of the electronic states", "method": {"name": "r²SCAN, with Löwdin's projections of the states", "program": "our DFT code", "known_error": "In our tests on 61 crystals, our DFT code and VASP agreed within 0.05 eV on a centre and 1 point on a share nine times in ten, but another choice of orbitals often changes a share by 10 to 60% of itself, and typically moves a centre by 0.1 eV, or by 0.3 for an early metal's d and 0.7 for a metal's p."}, "notes": ["Our DFT code projects the states on free atoms' orbitals, made orthogonal by Löwdin's method, and our own script averages over energy, so counts and shares are approximate.", "A shell's centre is the mean energy of the middle 80% of its filled states, over all its element's atoms, and its marks are the means around their 10% and 90% points. Its count includes its share of the bonds, so a formally empty shell has one too.", "Energies are from the Fermi level, and states are counted down to −12 eV, or −17 for Ho 5d, As 4s and As 4p. A shell may have gaps between its marks, so its centre is a mean and needn't be a level. Weight in a distant band can pull a mark far out, and the centre too.", "Densities of states are of both spins, and are converged to about 5%, except beside narrow peaks and in dips. Those at the Fermi level are averaged over about 0.1 eV, so beside a steep edge they take in its tail.", "The rest of the states lies in shells that aren't named, such as most elements' outer s, or in no orbital, as between the atoms. Most metals' empty p shells aren't projected on, so their neighbours' counts and shares take in part of that weight.", "The d shell of Ho is wide enough to take in part of the neighbours' states, so its weight in the filled states and at the Fermi level can be too high.", "The remaining notes are on the crystal's structure and ground state.", "Ho is calculated as trivalent, with its 4f electrons held in the core, so their moment and levels are left out. Its PAW file is pslibrary's, regenerated with an added f projector that was set by agreement with VASP."], "values": {"filled_shells": {"Ho 5d": {"electrons_per_atom": 2.2, "centre_eV": null, "lower_mark_eV": null, "upper_mark_eV": -0.8}, "Cu 3d": {"electrons_per_atom": 9.7, "centre_eV": -3.04, "lower_mark_eV": -4.3, "upper_mark_eV": -1.6}, "As 4s": {"electrons_per_atom": 1.6, "centre_eV": -11.12, "lower_mark_eV": -12.9, "upper_mark_eV": -6.0}, "As 4p": {"electrons_per_atom": 3.7, "centre_eV": -3.33, "lower_mark_eV": -6.3, "upper_mark_eV": -0.9}}, "states_at_the_fermi_level_per_eV_per_atom": 0.19, "mean_states_per_eV_per_atom_in_ranges_from_the_fermi_level": {"−1.5 to 0 eV": 0.51, "−0.3 to 0 eV": 0.23, "0 to 0.3 eV": 0.18, "0 to 1.5 eV": 0.15}, "shares_at_the_fermi_level_percent": {"As 4p": 61, "Ho 5d": 17, "Cu 3d": 12, "As 4s": 6, "the rest": 4}, "states_at_the_fermi_level_per_eV_per_atom_of_its_element": {"Ho 5d": 0.13, "Cu 3d": 0.096, "As 4s": 0.023, "As 4p": 0.23}}, "structure": {"origin_choice": 2, "cell": {"a": 3.867, "c": 9.837}, "sites": [["Ho", "2c", 0.25, 0.25, 0.2645], ["Cu", "2a", 0.75, 0.25, 0], ["As", "2b", 0.75, 0.25, 0.5], ["As", "2c", 0.25, 0.25, 0.8405]], "relaxed_in": "r²SCAN", "starting_structure": "a calculated one from the Materials Project"}, "ground_state": {"method": "r²SCAN", "program": "our DFT code", "energy_above_hull_meV_per_atom": 0, "magnetic_order_without_4f_moments": "none"}, "notes_on_the_results": {"notes": ["Part of Ho 5d lies far down, among the s bands, which pull its lower mark down to −10.2 eV, and can pull its centre too, which comes out at −3.35 eV, so neither is given as a value.", "Within 1.5 eV of the Fermi level the density of states, per eV and atom and averaged over about 0.1 eV, is highest (0.83) at the lower end of that range. Within 1.5 eV of the Fermi level it is lowest (0.10) at +0.60 eV."]}, "run_times": {"this_property": ["Our DFT code, r²SCAN single point with density of states (8 atoms, 324 k-points, 2,023-point k-mesh for the density of states): 14 s on 16 vCPUs (AMD EPYC)."]}}